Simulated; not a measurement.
{"formula": "BaSr2Ni", "space_group": "Cmcm", "property": "Bader charges", "method": {"name": "r²SCAN+rVV10, with Bader's analysis of the density", "program": "our DFT code", "known_error": "In our tests on over 100 crystals, our DFT code's and VASP's mean charges of an element differed by 0.01 e in the median, and by about 0.3 e at most, in perchlorates, where our DFT code's match a calculation with all the electrons."}, "notes": ["A Bader charge is not an oxidation state: in a salt it's usually smaller, and in an alloy it also counts how the atoms share the space.", "Our own script averages the atoms' charges, and gives any maximum of the density on a bond between two like atoms of a non-metal or metalloid to those atoms.", "Electrons between the atoms, as in an electride, count as an atom's unless the density has a maximum there."], "values": {"mean_charges_e": {"Ba": 0.61, "Sr": 0.72, "Ni": -2.06}, "mean_basin_volumes_Å3": {"Ba": 41.6, "Sr": 36.4, "Ni": 43.9}}, "structure": {"cell": {"a": 4.179, "b": 14.273, "c": 10.612}, "sites": [["Ba", "4c", 0, 0.0958, 0.25], ["Sr", "8f", 0, 0.3509, 0.076], ["Ni", "4c", 0, 0.7435, 0.25]], "relaxed_in": "r²SCAN+rVV10", "starting_structure": "a calculated one from the Alexandria database"}, "ground_state": {"method": "r²SCAN+rVV10", "program": "our DFT code", "energy_above_hull_meV_per_atom": 115, "magnetic_order": "none"}, "run_times": {"this_property": ["Our DFT code, r²SCAN+rVV10 single point with Bader charges (8 atoms, 288 k-points): 18 s on 16 vCPUs (Intel Xeon)."]}}